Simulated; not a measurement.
{"formula": "Mn2Pt2O7", "space_group": "Fd-3m", "property": "magnetic ordering temperature, exchange couplings and magnons", "method": {"name": "r²SCAN linear response, with a classical Monte Carlo", "program": "The DFT code and UppASD 6.0.2"}, "notes": ["The spins are turned slightly, with all the electrons free to relax, and the energy is mapped on E = −Σ J e·e over pairs of unit vectors, so a positive J favours parallel spins.", "The response leaves out the U with which the crystal was relaxed.", "The Curie–Weiss temperature is much rougher than an ordering temperature, and can have the wrong sign where couplings compete.", "A coupling's neighbours are the number of such pairs that an atom of its first site has, on average.", "An element's sites are numbered as they come in the structure.", "The values leave out spin–orbit coupling.", "The remaining notes are on the crystal's structure and ground state.", "r²SCAN+U can choose the wrong magnetic order, or give one to a crystal that really has none."], "caution": "Some of these results are doubtful; see the notes after them.", "values": {"curie_temperature_K": 386, "mean_field_temperature_K": 518, "curie_weiss_temperature_K": 518, "model_keeps_the_order": true, "magnon_bandwidth_meV": 87, "spin_wave_stiffness_meV_Å2": 187, "exchange_stiffness_pJ_per_m": 5.1, "mean_spins_with_what_they_induce_μB": {"Mn": 4.0}, "chief_couplings": [{"pair": "Mn–Mn", "distance_Å": 3.46, "neighbours": 6, "J_meV": 18.8}, {"pair": "Mn–Mn", "distance_Å": 6.0, "neighbours": 12, "J_meV": 1.2}, {"pair": "Mn–Mn", "distance_Å": 6.93, "neighbours": 6, "J_meV": 1.1}, {"pair": "Mn–Mn", "distance_Å": 6.93, "neighbours": 6, "J_meV": -0.3}]}, "structure": {"origin_choice": 2, "cell": {"a": 9.798}, "sites": [["Mn", "16c", 0, 0, 0], ["Pt", "16d", 0.5, 0.5, 0.5], ["O", "8a", 0.125, 0.125, 0.125], ["O", "48f", 0.4038, 0.125, 0.125]], "relaxed_in": "r²SCAN+U (U = 1.7 eV on Mn)", "starting_structure": "a calculated one from the Alexandria database"}, "ground_state": {"method": "r²SCAN+U", "program": "dft", "energy_above_hull_meV_per_atom": 58, "magnetic_order": "ferromagnetic"}, "notes_on_the_results": {"notes": ["An oxide or a halide without a gap is often a false metal, whose couplings can be far from the real crystal's.", "In this calculation it is a metal. The moment on O1 (0.11 μB) counts as induced, and not as a spin. Induced moments are by Hirshfeld's partitioning.", "All of one atom's couplings add up to: Mn +134 meV. The model fades them out between 12 and 24 Å, and each sum is of the faded ones, though the chief couplings are given whole.", "In the model this order is stable against every small turn, so no spiral, canting or other order lies lower.", "The magnons are from linear spin-wave theory without anisotropy. The higher magnons would be broadened by the electrons' spin flips.", "The response is on a k-mesh of 343 points, with a smearing of 0.1 eV.", "A metal's distant couplings converge slowly. In our test on 142 metals of up to 16 atoms, by the force theorem, a k-mesh 1.5 times as fine, with the couplings faded out by 36 Å, changed the mean-field temperature by a median 1%. It changed those stiffnesses and magnon speeds that we would give as values by a median 3%, and one in ten by over 14%, and it reversed the order's stability against small turns in 9 of the metals.", "The remaining notes are on the crystal's structure and ground state.", "The Mn ions lie on a symmetry axis and, by a rough count from the net moment, may have their d level partly filled, and no run started from a Jahn–Teller distortion that alternates from ion to ion. So r²SCAN+U could have missed a gap that needs such a distortion, or an order of the orbitals or charges.", "The crystal comes out as a metal with its U, which suits insulators: a U favours moments, and an order of charges or orbitals that would open a gap can be missed."]}, "run_times": {"this_property": ["r²SCAN single point (22 atoms, 4×4×4 k-mesh, spin-polarised, light settings): 22 s on 4 vCPUs (AMD EPYC).", "r²SCAN single point with exchange couplings (22 atoms, 7×7×7 k-mesh, spin-polarised): 20 min on 4 vCPUs (Intel Xeon).", "UppASD, classical Heisenberg Monte Carlo temperature scan with the model's ground state and spin waves (4 spins and 1,996 couplings per cell, supercells of some thousands of spins): 5.1 min on 2 vCPUs (AMD EPYC).", "Together these used 92 vCPU-minutes."]}}